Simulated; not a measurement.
{"formula": "Mg2HgZnS4", "space_group": "I-42m", "property": "point defect", "of": {"defect": "Mg vacancy"}, "method": {"name": "HSE06 supercell at one k-point, with the atoms held where r²SCAN left them after a search in PBEsol, and corrected for its size", "program": "VASP 6.6.1, with our DFT code for the band gap and the permittivities, and pydefect 0.10.1 for the correction", "known_error": "This sort of defect wasn't checked systematically, but donors' levels deeper than 0.1 eV were 0.3 eV from measured ones on average, and anion vacancies' 0.5 eV; it binds localised holes less deeply than our study in r²SCAN, by up to 2 eV in the widest gaps."}, "notes": ["Charges from +4 to −2 were calculated, in a supercell of 48 atoms whose images lie 10.6 Å apart. There, at one mean-value k-point, away from Γ, VASP relaxed 42 defect structures with PBEsol, and then, with r²SCAN, the best at each charge that the defect held. A relaxation stops, often at its first step in the second functional, once it is predicted to gain under 4 meV more in the first or 8 meV in the second, and that gain is counted. One that runs out of steps may have up to 50 meV left. The size correction (after Kumagai and Oba) uses a static permittivity of 9.2 to 9.3 by axis.", "At a charge of 0 or above, the vacancy's holes can bond the anions around it in many ways. So further starting structures brought those anions together, or moved one towards the empty site. The most promising new structures, if any, were also relaxed in r²SCAN, and count where it finds them clearly lower. A still lower one isn't ruled out.", "Only the nearest neighbours are listed, so longer bonds may be left out.", "The remaining notes are on the crystal's structure and ground state.", "The gap in r²SCAN is typically 20 to 30% too narrow, by our tests."], "caution": "Some of these results are doubtful; see the notes after them.", "values": {"host_band_gap_eV": 2.79, "stable_charges": [4, 2, 0, -2], "transition_levels": [{"charges": "+4/+2", "above_valence_band_eV": 0.34, "below_conduction_band_eV": 2.44}, {"charges": "+2/0", "above_valence_band_eV": 1.02, "below_conduction_band_eV": 1.77}, {"charges": "0/-2", "above_valence_band_eV": 1.44, "below_conduction_band_eV": 1.34}]}, "structure": {"cell": {"a": 5.691, "c": 11.155}, "sites": [["Mg", "4d", 0, 0.5, 0.25], ["Hg", "2a", 0, 0, 0], ["Zn", "2b", 0, 0, 0.5], ["S", "8i", 0.2326, 0.2326, 0.374]], "relaxed_in": "r²SCAN", "starting_structure": "a calculated one from the Alexandria database"}, "ground_state": {"method": "r²SCAN", "program": "our DFT code", "energy_above_hull_meV_per_atom": 29, "magnetic_order": "none"}, "notes_on_the_results": {"notes": ["VASP then ran HSE06 on eight of the defect's structures and on the perfect cell, with the atoms held. Those are the states that were stable in r²SCAN or might become so, and the hybrid hasn't tested any other charge. The valence-band top is the perfect cell's highest level, moved by r²SCAN's step from its k-point to the true top, and the gap of 2.8 eV is HSE06's by our DFT code. These values leave out spin–orbit coupling, which hardly changes the ground state's gap.", "As the Fermi level rises through the gap, the defect's charge goes from +4 to +2, then 0, then −2. (+4/+2) lies 0.34 eV above the valence-band top and 2.44 eV below the conduction-band bottom. It takes more than one electron at once (negative U), and there the charge +3 lies 0.25 eV higher. (+2/0) lies 1.02 eV above the valence-band top and 1.77 eV below the conduction-band bottom. It takes more than one electron at once (negative U), and there the charge +1 lies 0.35 eV higher. (0/−2) lies 1.44 eV above the valence-band top and 1.34 eV below the conduction-band bottom. It takes more than one electron at once (negative U), and there the charge −1 lies 0.33 eV higher.", "Counting from the valence-band top, the study from r²SCAN's energies, in the same gap, has (+4/+2) at 0.26 eV; (+2/0) at 0.94 eV; (0/−1) unsettled at 1.19 eV; (−1/−2) at 1.50 eV. That study's energy at a charge of −1 isn't plain r²SCAN's, whose self-interaction tends to spread a carrier. The trapped hole's energy is taken from its orbital, as calculated in the same structure without that carrier.", "At a charge of −2, its 4 nearest S (at first 2.45 Å away) move about 0.05 Å inwards. At a charge of 0, one S atom nearby moves 1.2 Å towards the site, and then has 1 S at 2.10 Å and 1 Mg at 2.53 Å, while one other S atom moves 0.7 Å. At a charge of +2, one S atom nearby moves 2.3 Å, into the empty site, and then has 2 S at 2.08 to 2.11 Å. At a charge of +4, one S atom nearby moves 2.2 Å, into the empty site, and then has 2 S at 2.01 to 2.10 Å, while one other S atom moves 2.0 Å towards the site, and 4 atoms have between them formed 3 S–S bonds of 2.01 to 2.10 Å.", "With self-interaction taken out, the study in r²SCAN traps a hole 1.50 eV from the valence-band top, at a charge of −1. Methods can differ by half an eV or more on such a carrier, even on one structure.", "HSE06 often makes so wide a gap too narrow, by a few tenths of an eV or, in the widest, by over 2 eV, so levels may lie further from one edge or both than is given, and one just inside the true gap may be missed."]}, "run_times": {"this_property": ["Our DFT code, r²SCAN single point (8 atoms, 75 k-points): 4 s on 4 vCPUs (AMD EPYC).", "Our DFT code, HSE06 single point (8 atoms, 75 k-points): 25 s on 16 vCPUs (AMD EPYC).", "Our DFT code, r²SCAN single point with band energies (8 atoms, 5×5×5 k-mesh, bands at 4 k-points): 6 s on 4 vCPUs (AMD EPYC).", "Our DFT code, r²SCAN DFPT Γ-point phonons, permittivity and Born charges with their ground state (8 atoms, 75 k-points, further k-points of its own for the field's response): 23 s on 16 vCPUs (AMD EPYC).", "pydefect, finite-size charge corrections, 51 runs: 2 to 4 s each on 4 vCPUs, summing to 2.0 min.", "Its runs, timed or not, include those on the perfect crystal, and the semilocal search for the defect's structures."]}}